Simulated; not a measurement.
{"formula": "ZrTaAlC", "space_group": "P-6m2", "property": "Bader charges", "method": {"name": "r²SCAN, with Bader's analysis of the density", "program": "our DFT code", "known_error": "In our tests on over 100 crystals, our DFT code's and VASP's mean charges of an element differed by 0.01 e in the median, and by about 0.3 e at most, in perchlorates, where our DFT code's match a calculation with all the electrons."}, "notes": ["Sites are numbered by element in the order of the structure's list, and are given only where an element's atoms differ by 0.05 e or more.", "A Bader charge is not an oxidation state: in a salt it's usually smaller, and in an alloy it also counts how the atoms share the space.", "Our own script averages the atoms' charges, and gives any maximum of the density on a bond between two like atoms of a non-metal or metalloid to those atoms.", "Electrons between the atoms, as in an electride, count as an atom's unless the density has a maximum there.", "The values leave out spin–orbit coupling."], "values": {"mean_charges_e": {"Zr": 1.48, "Ta": 1.14, "Al": -0.57, "C": -2.05}, "charges_of_unlike_sites_e": {"Al1": -0.22, "Al2": -0.92}, "mean_basin_volumes_Å3": {"Zr": 14.1, "Ta": 15.4, "Al": 20.7, "C": 12.3}}, "structure": {"cell": {"a": 3.181, "c": 14.255}, "sites": [["Zr", "2g", 0, 0, 0.3323], ["Ta", "2h", "1/3", "2/3", 0.1538], ["Al", "1a", 0, 0, 0], ["Al", "1d", "1/3", "2/3", 0.5], ["C", "2i", "2/3", "1/3", 0.2376]], "relaxed_in": "r²SCAN", "starting_structure": "a calculated one from the Open Quantum Materials Database"}, "ground_state": {"method": "r²SCAN", "program": "our DFT code", "energy_above_hull_meV_per_atom": 71, "magnetic_order": "none"}, "run_times": {"this_property": ["Our DFT code, r²SCAN single point with Bader charges (8 atoms, 1,024 k-points): 38 s on 4 vCPUs (Intel Xeon)."]}}